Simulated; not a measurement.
{"formula": "Y5AlBi2", "space_group": "Pbam", "property": "Bader charges", "method": {"name": "r²SCAN+rVV10, with Bader's analysis of the density", "program": "our DFT code", "known_error": "In our tests on over 100 crystals, our DFT code's and VASP's mean charges of an element differed by 0.01 e in the median, and by about 0.3 e at most, in perchlorates, where our DFT code's match a calculation with all the electrons."}, "notes": ["Sites are numbered by element in the order of the structure's list, and are given only where an element's atoms differ by 0.05 e or more.", "A Bader charge is not an oxidation state: in a salt it's usually smaller, and in an alloy it also counts how the atoms share the space.", "Our own script averages the atoms' charges, and gives any maximum of the density on a bond between two like atoms of a non-metal or metalloid to those atoms.", "Electrons between the atoms, as in an electride, count as an atom's unless the density has a maximum there.", "The values leave out spin–orbit coupling.", "The remaining notes are on the crystal's structure and ground state.", "r²SCAN+rVV10 can give a metal moments that are too large, or that the real one lacks, and can choose the wrong order."], "caution": "The crystal's structure or ground state is in some doubt; see the notes after the results.", "values": {"mean_charges_e": {"Y": 1.27, "Al": -2.26, "Bi": -2.05}, "charges_of_unlike_sites_e": {"Y1": 1.01, "Y2": 1.39, "Y3": 1.29}, "mean_basin_volumes_Å3": {"Y": 20.6, "Al": 39.3, "Bi": 44.0}}, "structure": {"cell": {"a": 8.02, "b": 12.188, "c": 4.707}, "sites": [["Y", "2a", 0, 0, 0], ["Y", "4g", 0.1547, 0.2863, 0], ["Y", "4h", 0.1917, 0.5663, 0.5], ["Al", "2c", 0, 0.5, 0], ["Bi", "4h", 0.0725, 0.8278, 0.5]], "relaxed_in": "r²SCAN+rVV10", "starting_structure": "a calculated one from the Alexandria database"}, "ground_state": {"method": "r²SCAN+rVV10", "program": "our DFT code", "energy_above_hull_meV_per_atom": 48, "magnetic_order": "ferromagnetic"}, "notes_on_the_results": {"notes": ["The remaining notes are on the crystal's structure and ground state.", "Another structure of this formula, one built by analogy with a form of Tb₅CoBi₂, in space group Pnma, lies 47 meV per atom below the crystal."]}, "run_times": {"this_property": ["Our DFT code, r²SCAN+rVV10 single point with Bader charges (16 atoms, 192 k-points, spin-polarised): 92 s on 16 vCPUs (Intel Xeon)."]}}